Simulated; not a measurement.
{"formula": "ZnMoO4", "space_group": "P2/c", "property": "refractive index and optical absorption", "method": {"name": "r²SCAN by independent particles, moved to HSE06's gap, without excitons, local fields, phonons or spin–orbit coupling", "program": "dft", "known_error": "In our tests on 54 crystals with direct gaps over 1.2 eV, it missed the refractive index measured below the gap by 3% on average, while Abbe numbers were about a quarter too high, and absorption near the edge was often only half the measured."}, "notes": ["The onsets share the error of HSE06's gap. In our tests on 25 oxides of early transition metals to which it gave 2 to 4 eV, HSE06 missed the measured gap, mostly an edge of absorption, by 0.4 eV on average, and was usually too wide.", "Coordinates of k are in the reciprocal axes of the conventional cell.", "The remaining notes are on the crystal's structure and ground state.", "The gap in r²SCAN is typically 20 to 30% too narrow, by our tests."], "structure": {"cell": {"a": 4.677, "b": 5.742, "c": 4.869, "beta": 90.13}, "sites": [["Zn", "2e", 0, 0.1873, 0.25], ["Mo", "2f", 0.5, 0.6898, 0.25], ["O", "4g", 0.2444, 0.1232, 0.5942], ["O", "4g", 0.2825, 0.3946, 0.0598]], "relaxed_in": "r²SCAN", "starting_structure": "a calculated one from the Materials Project"}, "values": {"refractive_index_at_long_wavelengths": 2.38, "electronic_permittivity": 5.64, "refractive_index_at_589_nm": 2.48, "refractive_index_at_589_nm_by_polarisation": {"along b": 2.33, "along c": 2.55, "along a": 2.56}, "birefringence_at_long_wavelengths": 0.197, "birefringence_at_589_nm": 0.229, "abbe_number": 17, "onset_of_direct_absorption_at_1_per_μm_eV": 3.64, "onset_above_band_gap_eV": 0.08, "onset_of_direct_absorption_at_10_per_μm_eV": 4.15, "direct_absorption_at_589_nm_per_μm": 0, "efficiency_of_an_ideal_solar_cell_0.5_μm_thick_by_direct_absorption_percent": 0.7}, "measured": ["The measured optical gap is 3.17 eV, at an unstated temperature, by optical absorption, on a powder of microcrystals, taken here to be of the form with space group P2/c (Cavalcante et al., Polyhedron, 2013).", "A measured optical gap includes the effect of vibrations, which usually narrow it, by as much as 1 eV in the widest gaps. The exciton's binding lowers it too, and only some calculations include that. It can lie above a calculated one where the gap is indirect or forbidden, or where it is read from a Tauc plot, which depends on the kind of transition that is assumed."], "ground_state": {"method": "r²SCAN", "program": "dft", "energy_above_hull_meV_per_atom": 0, "magnetic_order": "none"}, "notes_on_the_results": {"notes": ["Every transition is moved up by 1.01 eV, which makes the least direct gap 3.57 eV, as in HSE06. That is also its band gap, to within 0.02 eV.", "The transition across r²SCAN's least direct gap, at the zone-boundary point k = (0, 0.5, 0), is weak: its Kane energy 2|p|²/m is 0.47 eV, as a mean over polarisations. The first transition at that point whose mean Kane energy is 1 eV or more lies 1.11 eV higher.", "Some polarisation reaches 1 per μm at 3.58 eV, and at 3.86 eV all of them do, a spread of 0.28 eV.", "Up to 11 eV, the mean ε₂, smoothed, has peaks of 10 at 5.2 eV and 5.3 at 9.6 eV."]}, "run_times": {"this_property": ["HSE06 single point with band energies (12 atoms, 72 k-points, bands at 3 k-points): 33 s on 16 vCPUs (AMD EPYC).", "r²SCAN single point with independent-particle optics, 2 runs (12 atoms, 120 k-points): 24 s (1 k-point for the optics, 28 empty bands) and 9.5 min (42 empty bands) on 4 vCPUs (Intel Xeon).", "Together these used 48 vCPU-minutes."]}}